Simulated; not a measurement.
{"material": "amorphous Fe₇₁B₂₄W₅", "nominal_atomic_percent": {"B": 24.0, "Fe": 71.0, "W": 5.0}, "how_its_cells_were_made": "The learned potential PET-OMat-S 1.0 cooled 4 melts of about 100 atoms (starting temperature 2400 to 2600 K) at 65 to 73 K/ps, with its pressure corrected to DFT's, to 45% of their starting temperature, and then to 300 K in a few ps. VASP, in r²SCAN at one k-point, with collinear spin from a ferromagnetic start, then relaxed each glass's atoms and volume at 0 K. So fast a quench leaves more disorder than a real glass has, and the composition may really crystallise or unmix.", "cell": "Number 4 of 4. One cell's values scatter about the glass's.", "atoms_in_the_cell": {"B": 24, "Fe": 71, "W": 5}, "structure": {"method": "A learned potential's quench, relaxed in r²SCAN by VASP.", "cubic_cell_side_angstrom": 10.172, "positions_angstrom": {"B": [[9.51, 6.31, 7.32], [0.76, 2.75, 1.6], [3.99, 0.03, 9.07], [2.95, 8.94, 5.35], [9.96, 9.62, 4.67], [4.88, 6.62, 4.64], [8.54, 7.95, 1.17], [5.64, 5.05, 0.77], [2.83, 8.41, 7.27], [1.05, 5.61, 3.49], [4.32, 3.47, 7.29], [2.49, 1.09, 9.24], [3.34, 10.08, 2.52], [8.3, 5.31, 2.48], [0.34, 2.33, 7.14], [5.78, 3.39, 0.08], [4.36, 1.38, 2.53], [5.94, 7.82, 3.71], [8.8, 5.12, 8.46], [6.15, 0.57, 4.96], [2.08, 6.65, 2.46], [1.37, 3.46, 6.15], [6.05, 7.7, 6.8], [7.22, 1.4, 7.74]], "Fe": [[9.26, 5.73, 4.29], [7.41, 8.48, 9.6], [8.58, 0.39, 8.99], [3.36, 2.94, 5.46], [3.79, 6.15, 1.25], [9.47, 3.13, 5.34], [1.66, 9.87, 3.76], [1.25, 7.61, 4.22], [1.76, 4.62, 1.78], [5.17, 1.37, 6.68], [9.51, 3.74, 2.89], [0.91, 5.6, 5.7], [5.66, 9.92, 3.01], [2.45, 2.08, 2.84], [7.8, 1.54, 3.52], [0.1, 1.48, 3.46], [7.36, 4.15, 4.06], [9.68, 9.17, 2.66], [9.52, 6.75, 9.52], [6.02, 1.59, 1.33], [3.24, 6.98, 5.9], [6.07, 7.9, 1.64], [7.01, 4.8, 9.29], [7.55, 6.18, 0.87], [1.92, 8.62, 1.73], [4.13, 8.58, 0.46], [9.13, 7.73, 5.68], [6.83, 6.74, 5.26], [5.25, 4.5, 5.39], [1.6, 6.84, 0.29], [1.87, 4.86, 9.35], [3.11, 0.31, 7.19], [4.8, 8.58, 8.06], [9.41, 8.59, 7.91], [2.22, 9.06, 9.23], [6.98, 9.56, 6.99], [1.11, 9.01, 6.29], [4.54, 2.13, 9.1], [6.22, 3.33, 7.76], [1.29, 0.68, 1.04], [5.76, 5.68, 2.9], [4.27, 4.51, 9.25], [0.43, 2.36, 9.4], [3.77, 7.97, 3.29], [7.17, 3.73, 1.68], [7.19, 2.32, 5.76], [8.67, 2.92, 7.9], [1.4, 1.37, 5.55], [1.24, 6.95, 7.76], [10.02, 9.05, 0.2], [7.65, 9.28, 4.37], [0.35, 4.41, 7.69], [3.35, 6.78, 8.71], [0.76, 0.47, 8.1], [7.9, 7.29, 3.09], [10.05, 6.61, 1.96], [6.06, 0.22, 9.27], [4.36, 3.5, 1.69], [7.53, 6.96, 7.87], [1.43, 3.7, 4.14], [3.7, 0.76, 0.75], [2.88, 4.92, 6.94], [2.49, 2.88, 0.31], [2.41, 2.67, 7.83], [7.4, 2.3, 9.7], [7.56, 9.84, 1.42], [3.24, 5.45, 3.92], [5.51, 2.56, 3.82], [5.16, 8.77, 5.37], [5.57, 6.78, 9.64], [5.33, 5.77, 7.38]], "W": [[9.47, 4.3, 0.33], [3.84, 0.63, 4.59], [9.01, 1.66, 1.24], [9.08, 0.63, 6.28], [7.91, 4.87, 6.45]]}}, "density": {"method": "The volume that VASP's r²SCAN gave after the learned potential's quench.", "known_error": "Against 31 measured amorphous metals it was 3% high on average, and its root-mean-square error in a change was 9%.", "g_per_cm3": 8.12}}